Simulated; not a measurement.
{"formula": "Ac4Mg3Cd", "space_group": "P4/mmm", "property": "relaxed structure and formation energy", "method": {"name": "r²SCAN", "program": "dft", "known_error": "On alloys and other crystals with few anions or none in our tests, it missed measured formation enthalpies by 0.05 eV per atom and volumes by 1.5% on average."}, "notes": ["A learned potential took the relaxation's first steps, and DFT finished it. No distortion of lower symmetry was looked for, except any that an order of spins or orbitals brings, so the crystal may be unstable against one.", "The values with spin–orbit coupling rest on a further run, with no atom moved. All the others leave it out.", "The hull is built from a list of measured and predicted phases of these elements, in the same method. Most of those were relaxed by a learned potential and then loosely by DFT, which in a few left the potential's cell as it was.", "The states at the Fermi level are averaged over about 0.1 eV.", "A label such as Ac1 counts that element's sites, in the structure's order.", "The formation energy is relative to fcc Ac, hcp Mg and hcp Cd.", "Our list of phases has no other structure of this formula, so none was compared.", "Actinium has no stable isotope, so this crystal is radioactive."], "values": {"formation_energy_eV_per_atom": -0.162, "energy_above_hull_meV_per_atom": 6, "cohesive_energy_eV_per_atom": 2.7, "band_gap_eV": 0.0, "states_at_fermi_level_per_eV_per_atom": 1.0, "unenhanced_sommerfeld_coefficient_mJ_per_K2_per_mol_of_atoms": 2.36, "density_g_per_cm3": 6.5, "volume_Å3_per_atom": 34.9, "magnetic_order": "none", "formation_energy_with_spin_orbit_eV_per_atom": -0.161, "band_gap_with_spin_orbit_eV": 0.0, "states_at_fermi_level_with_spin_orbit_per_eV_per_atom": 1.1, "dimensions_of_bonding": 3, "is_polar": false, "nearest_neighbours_Å": {"Ac–Cd": 3.54, "Ac–Mg": 3.55}, "neighbours": {"Ac1": "8 Mg (4 at 3.55 and 4 at 3.58 Å) and 6 Ac (4 at 4.11, 1 at 4.14 and 1 at 4.18 Å)", "Ac2": "4 Cd at 3.54 Å, 4 Mg at 3.59 Å and 6 Ac (1 at 4.03, 4 at 4.11 and 1 at 4.14 Å)", "Mg1": "8 Ac at 3.58 Å", "Mg2": "8 Ac (4 at 3.55 and 4 at 3.59 Å)", "Cd": "8 Ac at 3.54 Å [cube]"}, "lowest_mixture_of_other_formulas": [{"formula": "AcMg2", "space_group": "Fd-3m", "share_of_atoms": 0.562, "formation_energy_eV_per_atom": -0.144, "structure_is_by_analogy": true}, {"formula": "Ac3Cd2", "space_group": "P4/mmm", "share_of_atoms": 0.312, "formation_energy_eV_per_atom": -0.273, "structure_is_from": "Alexandria"}, {"formula": "Ac", "space_group": "P6_3/mmc", "share_of_atoms": 0.125, "formation_energy_eV_per_atom": -0.018, "lies_below_the_elements_reference": true, "structure_is_from": "the Materials Project"}], "energy_above_that_mixture_meV_per_atom": 6}, "structure": {"cell": {"a": 4.115, "c": 16.49}, "sites": [["Ac", "2g", 0, 0, 0.1268], ["Ac", "2g", 0, 0, 0.3778], ["Mg", "1c", 0.5, 0.5, 0], ["Mg", "2h", 0.5, 0.5, 0.2505], ["Cd", "1d", 0.5, 0.5, 0.5]], "relaxed_in": "r²SCAN", "before_relaxation": {"source": "a calculated one from the Alexandria database", "space_group": "P4/mmm", "cell": {"a": 4.109, "c": 16.418}, "sites": [["Ac", "2g", 0, 0, 0.1261], ["Ac", "2g", 0, 0, 0.3765], ["Mg", "1c", 0.5, 0.5, 0], ["Mg", "2h", 0.5, 0.5, 0.2494], ["Cd", "1d", 0.5, 0.5, 0.5]]}}, "notes_on_the_results": {"notes": ["No lower state came from starting with parallel or opposed spins. The first, coarse run had moments, which died in the relaxation."]}, "run_times": {"relaxation_and_ground_state": ["The learned potential PET-MAD, first guess at the structure, which DFT may not use (8 atoms): 15 s on 4 vCPUs (AMD EPYC).", "r²SCAN single point, 10 runs: from 7 s (8 atoms, 144 k-points, light settings) to 90 s (8 atoms, 144 k-points, spin-polarised, light settings) on 4 vCPUs (AMD EPYC), summing to 7.7 min.", "r²SCAN single point (16 atoms, 72 k-points, spin-polarised, light settings): 52 s on 16 vCPUs (Intel Xeon).", "r²SCAN relaxation, 2 runs (8 atoms, 243 k-points, spin-polarised, 8 steps): 2.0 to 3.0 min each on 16 vCPUs (Intel Xeon).", "r²SCAN single point with band energies (8 atoms, 196 k-points, bands at 102 k-points): 18 s on 16 vCPUs (Intel Xeon).", "r²SCAN single point with density of states (8 atoms, 98 k-points, 784-point k-mesh for the density of states): 20 s on 4 vCPUs (AMD EPYC).", "r²SCAN+SOC single point with density of states (8 atoms, 98 k-points, 784-point k-mesh for the density of states): 3.4 min on 16 vCPUs (Intel Xeon).", "Together these used 3.1 vCPU-hours."]}}